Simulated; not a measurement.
{"formula": "Cu2Fe2Ge4O13", "space_group": "P2_1/m", "property": "relaxed structure and formation energy", "method": {"name": "r²SCAN+U (U = 2.5 eV on Fe)", "program": "dft", "known_error": "On oxides and halides with a U in our tests, it missed measured formation enthalpies by 0.03 eV per atom and volumes by 1% on average. Its competing phases and elements may have used any of our builds. Put on one zero, their energies agreed within 0.13 meV per atom in nine of ten, but about one magnetic run in fifty ended in another state."}, "notes": ["A learned potential took the relaxation's first steps, and DFT finished it. No distortion of lower symmetry was looked for, except any that an order of spins or orbitals brings, so the crystal may be unstable against one.", "The hull is built from a list of measured and predicted phases of these elements, in the same method. Most of those were relaxed by a learned potential and then loosely by DFT, which in a few left the potential's cell as it was.", "The energies of the metals with a U, and of O₂, F₂ and Cl₂, each have a shift that is fitted to measured formation enthalpies.", "A label such as Ge1 counts that element's sites, in the structure's order.", "The formation energy is relative to fcc Cu, Fe's fitted energy, diamond Ge and O₂'s fitted energy.", "Our list of phases has no other structure of this formula, so none was compared.", "r²SCAN binds monovalent Cu in oxides too weakly against divalent Cu and the metal, by about 0.1 eV for each Cu atom in our test against measurement. So it makes Cu₂O unstable against CuO and Cu, though the real one is stable.", "Its gap is called direct or indirect in the zone of the magnetic cell, which is twice as large as the crystal's primitive cell and folds its bands.", "r²SCAN+U can choose the wrong magnetic order, or give one to a crystal that really has none."], "caution": "Some of these results are doubtful; see the notes after them.", "values": {"formation_energy_eV_per_atom": -1.626, "energy_above_hull_meV_per_atom": 35, "band_gap_eV": 1.96, "gap_is_direct": true, "least_direct_gap_eV": 1.96, "density_g_per_cm3": 4.87, "volume_Å3_per_atom": 11.97, "magnetic_order": "antiferromagnetic", "kind_of_order_is_decided_in_this_method": true, "net_moment_μB_per_formula_unit": 0.0, "dimensions_of_bonding": 3, "is_polar": false, "nearest_neighbours_Å": {"Ge–O": 1.71, "Cu–O": 1.93, "Fe–O": 1.97}, "neighbours": {"Cu": "4 O (2 at 1.93, 1 at 1.95 and 1 at 1.99 Å) [CuO₄ square, angles 77 to 103°]", "Fe": "6 O at 1.97 to 2.09 Å", "Ge1": "5 O (4 at 1.74 to 1.76 and 1 at 2.45 Å)", "Ge2, Ge3 and Ge4": "4 O at 1.71 to 1.78 Å [GeO₄ tetrahedron, angles 99 to 115°]", "O1": "2 Ge at 1.75 and 2.45 Å and 2 Fe at 2.07 Å", "O2 and O4": "2 Ge at 1.75 to 1.78 Å (114 to 115° apart)", "O3": "2 Ge at 1.71 and 1.74 Å (144° apart)", "O5 and O8": "1 Ge at 1.75 to 1.76 Å and 2 Fe at 1.97 to 2.09 Å", "O6 and O9": "1 Ge at 1.76 Å, 1 Cu at 1.93 to 1.99 Å and 1 Fe at 2.01 to 2.05 Å", "O7": "1 Ge at 1.75 Å and 2 Cu at 1.93 and 1.95 Å"}, "shortest_distances_of_other_pairs_Å": {"Ge–Ge": 2.95, "Cu–Cu": 3.04, "Cu–Fe": 3.08, "Fe–Fe": 3.22, "Cu–Ge": 3.26, "Fe–Ge": 3.27}, "lowest_mixture_of_other_formulas": [{"formula": "GeO2", "space_group": "P4_2/mnm", "share_of_atoms": 0.571, "formation_energy_eV_per_atom": -1.917, "structure_is_from": "the Materials Project"}, {"formula": "Fe2O3", "space_group": "R-3c", "share_of_atoms": 0.238, "formation_energy_eV_per_atom": -1.703, "structure_is_from": "the Materials Project"}, {"formula": "CuO", "space_group": "C2/c", "share_of_atoms": 0.191, "formation_energy_eV_per_atom": -0.845, "structure_is_from": "the Materials Project"}], "energy_above_that_mixture_meV_per_atom": 35}, "measured": ["Measured at 290 K: a = 4.870 Å, b = 8.501 Å, c = 12.086 Å and β = 96.17° (Redhammer et al., Acta Crystallographica B, 2007; COD 2102744). The relaxed volume is 1.1% larger. In the measured cell, the relaxed fractional coordinates put every atom within 0.02 Å of its measured place.", "The measured magnetic order is antiferromagnetic, doubling the 4.87 Å axis, at 1.5 K, by neutron diffraction, on a single crystal (Masuda et al., arXiv:cond-mat/0404468, 2004).", "The measured ordered moment of its Cu atoms is 0.38 μB, at 1.5 K, by neutron diffraction, on a single crystal (Masuda et al., arXiv:cond-mat/0404468, 2004).", "The measured ordered moment of its Fe atoms is 3.62 μB, at 1.5 K, by neutron diffraction, on a single crystal (Masuda et al., arXiv:cond-mat/0404468, 2004).", "The measured Néel temperature is 39 K, from susceptibility and heat capacity, on a single crystal (Masuda et al., arXiv:cond-mat/0404468, 2004).", "The measured direction of the moments is in the plane of the 4.9 Å and 12.1 Å axes, about 45° from the 4.9 Å axis, from the magnetisation's angular dependence, on a single crystal (Masuda and Redhammer, arXiv:cond-mat/0607029, 2006).", "The measured hyperfine field of its Cu atoms is 3.39 T, at 4.2 K, by zero-field NMR, on a single crystal (Kikuchi et al., arXiv:1301.3974, 2013).", "A real order can be non-collinear, or repeat over a longer distance than any of the few arrangements that are calculated.", "An ordered moment that is measured by neutrons includes the orbital part, and in an antiferromagnet is lowered by zero-point fluctuations of the spins, while a calculated one is the spin within a sphere.", "Measured: volume 11.88 Å³/atom (diffraction).", "Measured: volume 11.85 Å³/atom (290 K, diffraction).", "Measured: volume 11.75 Å³/atom (170 K, diffraction)."], "structure": {"cell": {"a": 4.882, "b": 8.542, "c": 12.124, "beta": 96.1}, "sites": [["Cu", "4f", 0.0434, 0.0032, 0.1259], ["Fe", "4f", 0.0474, 0.5617, 0.3759], ["Ge", "2e", 0.3939, 0.25, 0.4882], ["Ge", "2e", 0.5078, 0.25, 0.7608], ["Ge", "2e", 0.598, 0.25, 0.0053], ["Ge", "2e", 0.6655, 0.25, 0.2524], ["O", "2e", 0.2072, 0.25, 0.6684], ["O", "2e", 0.3569, 0.25, 0.8878], ["O", "2e", 0.4305, 0.25, 0.347], ["O", "2e", 0.4376, 0.25, 0.1278], ["O", "2e", 0.7193, 0.25, 0.5651], ["O", "4f", 0.1317, 0.5797, 0.743], ["O", "4f", 0.2005, 0.5815, 0.997], ["O", "4f", 0.2081, 0.0748, 0.4966], ["O", "4f", 0.2839, 0.5836, 0.2471]], "relaxed_in": "r²SCAN+U (U = 2.5 eV on Fe)", "before_relaxation": {"source": "a measured one from the Crystallography Open Database", "space_group": "P2_1/m", "cell": {"a": 4.87, "b": 8.501, "c": 12.086, "beta": 96.17}, "sites": [["Cu", "4f", 0.0434, 0.0034, 0.1256], ["Fe", "4f", 0.0483, 0.5613, 0.376], ["Ge", "2e", 0.3935, 0.25, 0.4877], ["Ge", "2e", 0.5068, 0.25, 0.7601], ["Ge", "2e", 0.5944, 0.25, 0.0051], ["Ge", "2e", 0.662, 0.25, 0.2525], ["O", "2e", 0.2054, 0.25, 0.6678], ["O", "2e", 0.3544, 0.25, 0.8868], ["O", "2e", 0.4285, 0.25, 0.3468], ["O", "2e", 0.4337, 0.25, 0.1282], ["O", "2e", 0.7185, 0.25, 0.564], ["O", "4f", 0.1335, 0.5802, 0.7426], ["O", "4f", 0.2017, 0.5832, 0.9971], ["O", "4f", 0.2082, 0.075, 0.4966], ["O", "4f", 0.2849, 0.5836, 0.2477]]}}, "notes_on_the_results": {"notes": ["Through its 4 O, Cu shares edges with 1 Cu and 1 Fe, and corners with 4 Ge. Through its 6 O, Fe shares edges with 1 Cu, 2 Fe and 1 Ge, and corners with 5 Ge. Through its 4 to 5 O, each Ge shares edges with 0 to 2 Fe, and corners with 0 to 4 Cu, 0 to 4 Fe and 2 Ge (Ge–O–Ge 102 to 144°).", "The relaxed crystal is itself among the listed phases, one from the Materials Project, and the Materials Project or the COD lists a sample in its space group.", "Occupations of the d shells' natural orbitals, out of 1 for each spin, with U = 2.5 eV on Fe: Fe, majority 1.00 × 2, 0.99 × 3 and minority 0.24 × 2, 0.10, 0.09, 0.08.", "The crystal has moments on Cu, which has no U, and in our tests on such compounds the gap in r²SCAN+U was typically a third of HSE06's."]}, "run_times": {"relaxation_and_ground_state": ["The learned potential PET-OMat, first guess at the structure, which DFT may not use (42 atoms): 16 s on 4 vCPUs (AMD EPYC).", "r²SCAN+U single point, 41 runs: from 13 s (42 atoms, 24 k-points, light settings) to 96 s (84 atoms, 48 k-points, spin-polarised) on 16 vCPUs, summing to 20 min.", "r²SCAN+U relaxation, 2 runs (spin-polarised): 39 s (42 atoms, 24 k-points, 6 steps) and 66 s (84 atoms, 12 k-points, 5 steps) on 16 vCPUs (AMD EPYC).", "r²SCAN+U single point with band energies, 2 runs (84 atoms, 48 k-points, spin-polarised): 2.1 min (bands at 11 k-points) and 4.1 min (bands at 49 k-points) on 16 vCPUs (AMD EPYC).", "Together these used 7.5 vCPU-hours."]}}